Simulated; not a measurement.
{"formula": "Gd4GeO8", "space_group": "Pnma", "property": "surface energy and band edges", "of": {"face": "(0 1 0)", "termination": "half a plane of O, with half a plane of Gd at 0.13 Å, half a plane of Gd at 0.22 Å, half a plane of O at 0.35 Å and O at 0.59 Å beneath it as cut"}, "method": {"name": "r²SCAN on a slab, with HSE06 for the band edges that are marked so", "program": "dft", "known_error": "Magnets with a gap are untested, and on ten faces of other crystals ionisation energies were on average 0.8 eV too low in r²SCAN and 0.4 eV off in HSE06, and up to 1.7 and 1.1 too low."}, "notes": ["The slab was started in the crystal's magnetic order, and no other was tried at the face.", "The band edges are the crystal's own, and leave out the face's states in the gap.", "The moments are sizes, for each element's outermost atoms, however deep those lie. Each is within a sphere whose radius is about 0.4 of its atom's shortest bond, so a change in that bond at the face changes the value by that alone.", "The cut isn't flat, but goes round some atoms.", "The cut breaks 17.7 Gd–O (2.27 to 3.07 Å) bonds per nm², for the two new faces together.", "The slab's atoms weren't shaken in DFT, so any distortion that orders the orbitals at the face may have been missed. In our tests with a U on six faces whose ions have a choice of orbitals, shaking lowered two surface energies, by 12 and 23%.", "The slab is bare and stoichiometric. A learned potential (PET-OMat, with Tb for Gd) chose its cut and starting positions, from which r²SCAN relaxed it, with its middle held. A reconstruction may have been missed.", "The remaining notes are on the crystal's structure and ground state.", "The gap in r²SCAN is typically 20 to 30% too narrow, by our tests.", "r²SCAN can choose the wrong magnetic order, or give one to a crystal that really has none."], "caution": "The crystal's structure or ground state is in some doubt; see the notes after the results.", "values": {"surface_energy_J_per_m2": 1.2, "ionisation_energy_eV": 4.85, "electron_affinity_eV": 1.02, "ionisation_energy_hse06_eV": 5.55, "electron_affinity_hse06_eV": 0.61, "gap_at_face_eV": 2.82, "filled_surface_states_above_valence_top_eV": 0.45, "empty_surface_states_below_conduction_bottom_eV": 0.56, "tensile_surface_stress_averaged_over_directions_N_per_m": 0.8, "outer_atoms_move_out_from_slab_middle_A": {"O": 0.04}, "moment_within_spheres_of_topmost_atoms_μB": {"Gd": 6.77}, "their_moment_within_spheres_in_the_crystal_μB": {"Gd": 6.84}}, "structure": {"cell": {"a": 18.364, "b": 7.23, "c": 5.525}, "sites": [["Gd", "4c", 0.0191, 0.25, 0.0235], ["Gd", "4c", 0.216, 0.25, 0.0287], ["Gd", "8d", 0.0986, 0.0059, 0.5285], ["Ge", "4c", 0.3191, 0.25, 0.4909], ["O", "4c", 0.1206, 0.25, 0.274], ["O", "4c", 0.122, 0.25, 0.774], ["O", "4c", 0.3358, 0.25, 0.807], ["O", "4c", 0.3993, 0.25, 0.3126], ["O", "8d", 0.0086, 0.5241, 0.259], ["O", "8d", 0.2277, 0.5578, 0.8722]], "relaxed_in": "r²SCAN", "starting_structure": "a guess, made by putting other elements into another crystal's structure, and relaxing or resizing it with learned potentials", "slab": {"atoms": 156, "thickness_A": 21.7, "surface_cell": {"a": 5.52, "b": 18.36, "gamma": 90.0}}}, "ground_state": {"method": "r²SCAN", "program": "dft", "energy_above_hull_meV_per_atom": 0, "magnetic_order": "antiferromagnetic", "kind_of_order_is_decided_in_this_method": false}, "notes_on_the_results": {"notes": ["The remaining notes are on the crystal's structure and ground state.", "The magnetic order is undecided, since the lowest states are too close to rank with confidence."]}, "run_times": {"this_property": ["The learned potential PET-OMat, first guess at the structure, which DFT may not use (52 atoms): 9 s on 4 vCPUs (Intel Xeon).", "The learned potential PET-OMat, screening and relaxations of candidate slabs, 6 runs: from 9 s (at most 96 atoms) to 19 min (at most 194 atoms, 11 faces) on 16 vCPUs (AMD EPYC), summing to 29 min.", "r²SCAN relaxation in a fixed cell, 7 runs (spin-polarised, cell with vacuum): from 74 s (52 atoms, 9 k-points, 7 steps) to 6.7 min (156 atoms, 3 k-points, 7 steps) on 16 vCPUs (AMD EPYC), summing to 26 min.", "r²SCAN single point, 13 runs (spin-polarised): from 31 s (52 atoms, 6 k-points, cell with vacuum) to 8.7 min (156 atoms, 8 k-points, cell with vacuum) on 16 vCPUs, summing to 39 min.", "r²SCAN single point with band energies, 5 runs (spin-polarised): from 24 s (52 atoms, 8 k-points, bands at 1 k-point) to 18 min (156 atoms, 8 k-points, bands at 14 k-points, cell with vacuum) on 16 vCPUs, summing to 45 min.", "HSE06 single point (52 atoms, 8 k-points, spin-polarised): 2.3 min on 32 vCPUs (AMD EPYC).", "HSE06 single point, 3 runs (spin-polarised, cell with vacuum): from 2.8 min (52 atoms, 6 k-points) to 12 min (104 atoms, 3 k-points) on 16 vCPUs, summing to 23 min.", "Together these used 44 vCPU-hours.", "These runs were for 4 cuts of its faces together."]}}